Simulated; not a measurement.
{"formula": "Cs3MnO3", "space_group": "P-1", "property": "electric field gradients and quadrupole couplings", "method": {"name": "r²SCAN+U (U = 1.7 eV on Mn)", "program": "dft", "known_error": "In our tests on 74 crystals, none a known magnet or with a U, 83 quadrupole couplings lay typically 10% from the measured ones, but small ones can be far off, and in four salts with nearly degenerate d orbitals Fe's Mössbauer splittings were mostly 1.6 to 3 times too large."}, "notes": ["The gradients are for atoms at rest. Vzz is the tensor's principal value of largest size. A coupling is the size of eQVzz/h, for the isotope's tabulated quadrupole moment Q (Stone, IAEA, INDC(NDS)-0833, 2021). A site's number counts its element's sites in the structure's order.", "The gradients are those of the magnetic state, whose order, uneven filling of the orbitals or slight distortion can give a site a gradient or an asymmetry that the structure's symmetry forbids. Where it makes a site's atoms differ, the largest is given. An NQR line leaves out the hyperfine field of that order, which would split it.", "The remaining notes are on the crystal's structure and ground state.", "In our tests on oxides, the gap in r²SCAN with a U missed measured ones by 0.5 eV on average, and was about as often too wide as too narrow.", "r²SCAN+U can choose the wrong magnetic order, or give one to a crystal that really has none."], "caution": "Some of these results are doubtful; see the notes after them.", "structure": {"cell": {"a": 6.985, "b": 7.404, "c": 7.367, "alpha": 78.3, "beta": 63.3, "gamma": 89.5}, "sites": [["Cs", "2i", 0.0098, 0.1581, 0.1455], ["Cs", "2i", 0.432, 0.9542, 0.2912], ["Cs", "2i", 0.4607, 0.5345, 0.7484], ["Mn", "2i", 0.006, 0.6476, 0.3392], ["O", "2i", 0.141, 0.5998, 0.5243], ["O", "2i", 0.2219, 0.2292, 0.6764], ["O", "2i", 0.2382, 0.7759, 0.0948]], "relaxed_in": "r²SCAN+U (U = 1.7 eV on Mn)", "starting_structure": "a calculated one from the Open Quantum Materials Database"}, "values": {"sites": {"Cs1": {"Vzz_1e21_V_per_m2": 12.0, "asymmetry": 0.65, "isotope": "133Cs", "quadrupole_coupling_size_MHz": 0.999, "highest_NQR_line_MHz": 0.204}, "Cs2": {"Vzz_1e21_V_per_m2": -8.67, "asymmetry": 0.62, "isotope": "133Cs", "quadrupole_coupling_size_MHz": 0.719, "highest_NQR_line_MHz": 0.148}, "Cs3": {"Vzz_1e21_V_per_m2": -9.87, "asymmetry": 0.61, "isotope": "133Cs", "quadrupole_coupling_size_MHz": 0.818, "highest_NQR_line_MHz": 0.169}, "Mn": {"Vzz_1e21_V_per_m2": 4.53, "asymmetry": 0.23, "Vzz_axis": "at 79° to its shortest bond (to O)", "isotope": "55Mn", "quadrupole_coupling_size_MHz": 36.1, "highest_NQR_line_MHz": 10.7}, "O1": {"Vzz_1e21_V_per_m2": -3.2, "asymmetry": 0.23, "isotope": "17O", "quadrupole_coupling_size_MHz": 1.98, "highest_NQR_line_MHz": 0.588}, "O2": {"Vzz_1e21_V_per_m2": 4.8, "asymmetry": 0.87, "isotope": "17O", "quadrupole_coupling_size_MHz": 2.97, "highest_NQR_line_MHz": 0.803}, "O3": {"Vzz_1e21_V_per_m2": 4.86, "asymmetry": 0.71, "isotope": "17O", "quadrupole_coupling_size_MHz": 3.01, "highest_NQR_line_MHz": 0.833}}}, "ground_state": {"method": "r²SCAN+U", "program": "dft", "energy_above_hull_meV_per_atom": 0, "magnetic_order": "antiferromagnetic"}, "notes_on_the_results": {"notes": ["By Löwdin's projections, Mn's d orbitals hold 5.13 electrons, and dxy + dx²−y² − (dxz + dyz)/2 − dz² is −0.28, with z along the axis of Vzz. These counts move charge from anions to cations, so they compare only between sites with like neighbours, and to about 0.03 electron. A positive imbalance makes Vzz more positive, but uneven p orbitals, which aren't counted, often outweigh it.", "Where the asymmetry is near 1, Vzz's sign and axis say little.", "The remaining notes are on the crystal's structure and ground state.", "The electrons with a U may settle in several states, and this is the lowest that a search found in this cell."]}, "run_times": {"this_property": ["r²SCAN+U single point with electric field gradients (14 atoms, 120 k-points, spin-polarised): 45 s on 16 vCPUs (AMD EPYC).", "r²SCAN+U single point (14 atoms, 120 k-points, spin-polarised): 52 s on 16 vCPUs (AMD EPYC).", "Together these used 26 vCPU-minutes."]}}